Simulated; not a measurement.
{"formula": "CaInMoF6", "space_group": "P-31c", "property": "lattice thermal conductivity", "of": {"temperature_K": 600}, "method": {"name": "the phonons' Boltzmann equation by relaxation times, with three-phonon and isotope scattering but none by spins, and wave-like tunnelling between branches, on forces from r²SCAN+U", "program": "The DFT code and phono3py 4.13, with our own scripts for the force constants", "known_error": "In our tests near 300 K, some in PBEsol, crystals that were too anharmonic for this method or had imaginary modes came out at 0.3 to 4 times the measured value."}, "notes": ["The crystal is taken as perfectly ordered, and any mixing of its elements on one kind of site, as in a solid solution, would usually lower the conductivity, and greatly if their masses differ widely.", "The forces are those of the ferromagnetic state that was calculated, at 0 K. Heat that the spins carry is left out, and so is their scattering of phonons. That scattering would lower the lattice's part, above all where the spins are disordered. In our test at 300 K, MnF₂, MnO and MnTe, and NiO and Fe₂O₃ with a U, came out at 0.7 to 1.4 times their measured conductivities, but Cr₂O₃ at 3.4 times.", "The remaining notes are on the crystal's structure and ground state.", "The gap in r²SCAN+U may be too narrow, but a U on Mo or W can also open a gap in a crystal that is really a metal.", "r²SCAN+U can choose the wrong magnetic order, or give one to a crystal that really has none."], "caution": "Some of these results are doubtful; see the notes after them.", "structure": {"cell": {"a": 5.905, "c": 11.023}, "sites": [["Ca", "2c", "1/3", "2/3", 0.25], ["In", "2b", 0, 0, 0], ["Mo", "2d", "2/3", "1/3", 0.25], ["F", "12i", 0.0244, 0.3808, 0.6505]], "relaxed_in": "r²SCAN+U (U = 2.7 eV on Mo)", "starting_structure": "a calculated one from the Alexandria database"}, "values": {"conductivity_W_per_m_K": null}, "ground_state": {"method": "r²SCAN+U", "program": "dft", "energy_above_hull_meV_per_atom": 93, "magnetic_order": "ferromagnetic", "kind_of_order_is_decided_in_this_method": false}, "notes_on_the_results": {"notes": ["The conductivity isn't settled, since the fitted force constants give imaginary phonons, among them one of 11i cm⁻¹ at M (in the Brillouin zone of P-31c), with 43% of its kinetic energy on In, 33% on F and 22% on Ca, so the crystal may be unstable at 0 K in this method, though the error from the fit or the k-points can be as large in a soft mode.", "With the imaginary modes simply left out, phono3py gives 0.64 W/(m K) at 600 K, as a mean over directions, with principal values from 0.42 to 0.75. That is by relaxation times and tunnelling, and without four-phonon scattering. It may be far off, and counts as no value. In our test in DFT, five real crystals with modes of up to 110i cm⁻¹ came out at 0.3 to 1.9 times their measured conductivities.", "Its harmonic spectrum, by frozen waves, leaves it unsettled whether any mode is imaginary. The lowest came out at 11i cm⁻¹ at M.", "The remaining notes are on the crystal's structure and ground state.", "The lowest calculated mixture of competing phases rests on the fitted energy of Mo, with which that metal's compounds are usually off by 0.1 eV for each of its atoms, and seldom by over 0.3. Alloys and other metal-rich compounds of Mo are left out in r²SCAN+U, and one of them might lower the mixture.", "The magnetic order is undecided, since the lowest states are too close to rank with confidence.", "The gap depends on the order: in r²SCAN+U and on the same k-points, another state, with opposed spins and no net moment, has a gap that is 0.25 eV wider."]}, "run_times": {"this_property": ["Drawing of randomly displaced supercells: 2 s on 4 vCPUs (AMD EPYC).", "r²SCAN+U single point, 80 runs (spin-polarised): from 12 s (54 atoms, 3 k-points) to 62 s (90 atoms, 6 k-points) on 16 vCPUs (AMD EPYC), summing to 36 min.", "r²SCAN+U single point, 2 runs (72 atoms, 1 k-point, spin-polarised): 27 s each on 4 vCPUs (AMD EPYC).", "PBEsol+U single point (18 atoms, 32 k-points, spin-polarised): 14 s on 4 vCPUs (AMD EPYC).", "PBEsol+U relaxation (18 atoms, 32 k-points, spin-polarised, 7 steps): 27 s on 4 vCPUs (AMD EPYC).", "PBEsol+U relaxation (18 atoms, 150 k-points, spin-polarised, 2 steps): 14 s on 16 vCPUs (AMD EPYC).", "PBEsol+U single point with band energies, 3 runs (18 atoms, 150 k-points, spin-polarised): from 11 s (bands at 12 k-points) to 18 s (bands at 42 k-points) on 16 vCPUs (AMD EPYC), summing to 46 s.", "PBEsol+U DFPT permittivity and Born charges with their ground state (18 atoms, 32 k-points, further k-points of its own for the field's response, spin-polarised): 31 s on 16 vCPUs (AMD EPYC).", "phono3py, harmonic phonons, after a fit of force constants to given forces (18 atoms, 405 q-points): 53 s on 16 vCPUs (AMD EPYC).", "phono3py, phonon Boltzmann transport by relaxation times with three-phonon scattering, after a fit of force constants to given forces (18 atoms, 405 q-points): 2.2 min on 16 vCPUs (AMD EPYC).", "Together these used 11 vCPU-hours."]}}